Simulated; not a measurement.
{"material": "amorphous In₆₆Sn₂₄W₁₀ oxide", "family": "amorphous oxide semiconductors", "design": {"base": "In", "second": "W", "second_percent": 10, "third": "Sn", "third_percent": 24, "fourth": null, "fourth_percent": 0}, "nominal_atomic_percent": {"In": 23.83, "O": 63.9, "Sn": 8.66, "W": 3.61}, "method": "One cell of this glass, which learned potentials quenched from the melt and DFT then relaxed. One cell's values scatter about the glass's. Springs kept the hot anions from pairing. So fast a quench leaves more disorder than a real glass has, and the composition may really crystallise or unmix. VASP then calculated the cells in r²SCAN+rVV10 at one k-point, without spin. A cell counts as relaxed if no force is over 0.15 eV/Å. A learned potential proposes how the ions follow a strain or a field, and directions in which it slides are pinned. That can leave one cell's modulus a fifth too high. The moduli are Voigt's averages, an upper bound. Neighbours are counted within 1.32 times the cation's usual distance to its three nearest anions, and their means are over the cations. The mean bond length averages each kind of bond's median. The formation energy is from the elements' crystals and molecules, whose runs had their own cutoff and k-meshes, with no correction. The electrons' responses are plain r²SCAN's. ε∞ is from our DFT code, by perturbation theory on a 3×3×3 mesh, with the cells as VASP had relaxed them. The ions' part of κ is VASP's, with Born charges from a finite field at one k-point. The spectrum is VASP's, of independent electrons on a 3×3×3 mesh, with the empty bands raised by HSE06's shift. Tauc's line is fitted where α is 30,000 to 200,000 per cm, and no gap is given where it ends well below the cells' lowest transitions. The index is at 633 nm, from our DFT code's ε∞, with that spectrum's dispersion.", "check_against_measurements": {"summary": "Against measurements on dense films and bulk glasses of oxides and oxynitrides, this method's mean error, and its root-mean-square error in a change, were: density 1% low and 5% (45 cases); Young's modulus 18% low and 21% (29 cases); index 1% high and 3% (34 cases); dielectric constant κ 3% low and 37% (76 cases); Tauc gap 13% low and 23% (31 cases, and 1 with no value). Over amorphous materials of all sorts, they were 1% high and 2% for 50 bond lengths, and 1% high and 13% for 53 coordination numbers. No formation energy or thermal conductivity was compared. Those cases had ε∞ from VASP's finite field at one k-point, so the index and κ with our DFT code's ε∞ haven't been compared with measurements.", "properties": {"density": {"bar": "met", "least_change_taken_as_resolved": "12%"}, "Young's modulus": {"bar": "missed, with an error in a change of 21% (23% among films), against a bar of 11% and 64% for predicting no change", "least_change_taken_as_resolved": "26%"}, "refractive index": {"bar": "missed, with an error in a change of 4.1% among films, against a bar of 3.5% and 19% for predicting no change", "least_change_taken_as_resolved": "7%"}, "dielectric constant κ": {"bar": "missed, with an error in a change of 37% (45% among films), against a bar of 15% and 90% for predicting no change", "least_change_taken_as_resolved": "57%"}, "mean bond length": {"bar": "missed, with an error in a change of 2.7% among films, against a bar of 2% and 22% for predicting no change", "least_change_taken_as_resolved": "4%"}, "mean coordination number": {"bar": "missed, with an error in a change of 13% (15% among films), against a bar of 10% and 69% for predicting no change", "least_change_taken_as_resolved": "17%"}}}, "atoms_in_the_cell": {"In": 24, "O": 66, "Sn": 9, "W": 4}, "density_g_per_cm3": 6.615, "youngs_modulus_gpa": 78.466, "mean_coordination": 5.568, "mean_bond_length_angstrom": 2.104, "formation_energy_ev_per_atom": -1.821, "static_dielectric_constant": 14.516, "refractive_index": 2.111, "tauc_gap_ev": 2.752, "bulk_modulus_gpa": 80.228, "shear_modulus_gpa": 29.344, "electronic_dielectric_constant": 4.23, "hse06_gap_between_levels_at_gamma_ev": 2.512, "failures": [], "structure_from_the_learned_potential": {"cubic_cell_side_angstrom": 11.244, "positions_angstrom": {"In": [[7.333, 0.939, 1.594], [3.822, 2.332, 6.367], [9.749, 9.441, 1.769], [9.818, 3.002, 7.344], [5.015, 4.478, 8.076], [2.898, 2.455, 0.802], [0.717, 3.438, 4.605], [9.967, 7.66, 7.099], [4.65, 7.958, 5.094], [2.428, 10.34, 10.034], [7.511, 3.088, 10.594], [4.868, 11.074, 3.524], [7.456, 5.481, 5.417], [4.636, 3.091, 3.472], [2.738, 5.591, 5.469], [1.792, 1.97, 8.61], [5.723, 6.047, 2.532], [1.816, 9.108, 2.162], [5.237, 9.417, 0.861], [7.63, 8.654, 4.085], [3.468, 7.387, 8.09], [10.558, 6.431, 3.914], [11.132, 4.301, 11.19], [0.922, 4.991, 8.195]], "O": [[9.405, 0.307, 1.305], [4.232, 4.577, 2.03], [1.691, 4.146, 1.092], [6.198, 1.593, 3.435], [7.157, 4.473, 3.579], [10.109, 8.013, 0.207], [0.33, 3.661, 6.599], [6.302, 6.931, 4.275], [4.112, 5.848, 9.438], [3.784, 1.572, 2.37], [8.809, 7.069, 5.144], [7.43, 0.741, 5.899], [4.293, 10.736, 10.83], [0.506, 1.86, 3.355], [4.108, 0.525, 5.325], [5.493, 8.121, 9.09], [8.068, 8.446, 7.776], [1.065, 1.261, 0.597], [6.893, 5.696, 0.89], [1.799, 6.439, 7.119], [1.265, 5.409, 3.804], [3.301, 1.962, 10.124], [5.868, 9.557, 4.69], [0.241, 10.713, 2.508], [0.697, 0.039, 9.151], [6.377, 4.629, 9.783], [10.288, 9.885, 6.622], [0.01, 8.269, 2.974], [7.66, 7.034, 9.988], [9.162, 4.986, 10.719], [8.225, 3.428, 5.999], [6.258, 10.676, 8.507], [3.752, 9.626, 2.458], [3.612, 6.645, 3.683], [5.25, 2.295, 8.026], [11.003, 8.723, 8.78], [0.342, 3.281, 9.347], [0.063, 7.67, 5.516], [1.624, 10.177, 4.792], [6.412, 1.362, 10.81], [10.072, 4.364, 4.249], [2.953, 3.795, 7.683], [4.454, 6.25, 6.472], [1.092, 9.619, 0.234], [8.472, 3.326, 8.804], [8.69, 2.019, 3.706], [3.381, 11.228, 8.319], [9.899, 5.686, 7.802], [10.069, 1.0, 7.645], [1.861, 1.289, 6.635], [8.153, 8.068, 2.067], [9.758, 5.609, 1.985], [4.897, 7.372, 0.889], [2.431, 8.327, 9.58], [1.824, 7.201, 1.137], [10.29, 2.874, 1.376], [2.924, 3.561, 4.77], [0.629, 5.937, 10.071], [6.43, 10.479, 2.158], [9.265, 9.935, 3.899], [5.617, 3.127, 5.371], [3.493, 8.89, 6.57], [7.643, 2.958, 1.357], [7.087, 9.399, 10.876], [8.944, 10.432, 9.325], [6.857, 5.489, 7.377]], "Sn": [[0.685, 7.859, 10.517], [2.761, 10.728, 6.36], [8.906, 3.844, 2.672], [8.228, 5.366, 8.853], [2.489, 5.69, 2.178], [5.676, 6.431, 10.541], [8.653, 6.676, 0.635], [11.045, 9.491, 4.695], [5.001, 0.851, 9.427]], "W": [[10.39, 10.614, 8.338], [7.021, 9.169, 9.088], [11.075, 1.158, 1.853], [7.327, 2.159, 4.974]]}}, "structure_relaxed_by_dft": {"cubic_cell_side_angstrom": 11.213, "positions_angstrom": {"In": [[7.33, 0.913, 1.572], [3.797, 2.345, 6.324], [9.712, 9.401, 1.725], [9.82, 3.012, 7.366], [4.981, 4.467, 8.049], [2.907, 2.431, 0.824], [0.739, 3.423, 4.598], [9.97, 7.621, 7.041], [4.638, 7.945, 5.107], [2.377, 10.35, 10.07], [7.481, 3.092, 10.563], [4.856, 11.054, 3.529], [7.433, 5.448, 5.397], [4.71, 3.133, 3.463], [2.68, 5.644, 5.439], [1.78, 1.958, 8.583], [5.699, 6.09, 2.509], [1.826, 9.055, 2.167], [5.239, 9.413, 0.852], [7.603, 8.638, 4.076], [3.462, 7.395, 8.097], [10.514, 6.404, 3.872], [11.081, 4.271, 11.159], [0.969, 4.965, 8.188]], "O": [[9.396, 0.287, 1.278], [4.232, 4.593, 2.014], [1.683, 4.119, 1.082], [6.219, 1.571, 3.453], [7.108, 4.447, 3.554], [10.059, 7.968, 0.178], [0.345, 3.685, 6.575], [6.277, 6.912, 4.274], [4.061, 5.833, 9.429], [3.809, 1.596, 2.406], [8.79, 7.043, 5.12], [7.46, 0.699, 5.915], [4.264, 10.723, 10.814], [0.587, 1.875, 3.32], [4.108, 0.515, 5.34], [5.477, 8.098, 9.084], [8.049, 8.408, 7.725], [1.107, 1.201, 0.601], [6.851, 5.678, 0.875], [1.776, 6.465, 7.119], [1.25, 5.393, 3.765], [3.281, 1.971, 10.102], [5.85, 9.542, 4.705], [0.228, 10.685, 2.583], [0.667, 0.039, 9.123], [6.335, 4.622, 9.75], [10.308, 9.866, 6.569], [11.209, 8.23, 2.925], [7.642, 7.033, 9.944], [9.115, 4.956, 10.679], [8.226, 3.414, 5.992], [6.224, 10.623, 8.473], [3.744, 9.635, 2.425], [3.568, 6.693, 3.658], [5.209, 2.289, 8.004], [10.956, 8.69, 8.741], [0.292, 3.243, 9.308], [0.092, 7.645, 5.452], [1.66, 10.108, 4.773], [6.386, 1.352, 10.778], [10.05, 4.339, 4.235], [2.918, 3.782, 7.694], [4.422, 6.229, 6.462], [1.027, 9.593, 0.272], [8.41, 3.317, 8.764], [8.718, 1.982, 3.716], [3.334, 11.207, 8.317], [9.876, 5.656, 7.774], [10.004, 0.991, 7.61], [1.829, 1.299, 6.59], [8.122, 8.005, 2.075], [9.73, 5.563, 1.96], [4.874, 7.373, 0.877], [2.406, 8.345, 9.568], [1.823, 7.176, 1.11], [10.266, 2.839, 1.374], [2.955, 3.605, 4.75], [0.62, 5.901, 10.047], [6.44, 10.428, 2.183], [9.232, 9.9, 3.867], [5.638, 3.112, 5.389], [3.497, 8.882, 6.583], [7.617, 2.938, 1.355], [7.089, 9.377, 10.866], [8.882, 10.365, 9.285], [6.82, 5.483, 7.349]], "Sn": [[0.673, 7.827, 10.482], [2.741, 10.704, 6.359], [8.876, 3.81, 2.674], [8.196, 5.363, 8.814], [2.476, 5.667, 2.155], [5.648, 6.431, 10.491], [8.616, 6.64, 0.626], [11.027, 9.477, 4.635], [4.971, 0.848, 9.396]], "W": [[10.344, 10.571, 8.295], [7.039, 9.145, 9.066], [11.068, 1.14, 1.854], [7.342, 2.119, 4.988]]}}, "run_times": ["r²SCAN response to a field in our DFT code, 4 runs (99 to 103 atoms): 29 to 35 s each on one H100."]}